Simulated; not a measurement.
{"formula": "AgBiPdF6", "space_group": "P4_2nm", "property": "orbital make-up of the electronic states", "method": {"name": "r²SCAN, with Löwdin's projections of the states", "program": "our DFT code", "known_error": "In our tests on 61 crystals, our DFT code and VASP agreed within 0.05 eV on a centre and 1 point on a share nine times in ten, but another choice of orbitals often changes a share by 10 to 60% of itself, and typically moves a centre by 0.1 eV, or by 0.3 for an early metal's d and 0.7 for a metal's p."}, "notes": ["Our DFT code projects the states on free atoms' orbitals, made orthogonal by Löwdin's method, and our own script averages over energy, so counts and shares are approximate.", "A shell's centre is the mean energy of the middle 80% of its filled states, over all its element's atoms, and its marks are the means around their 10% and 90% points. Its count includes its share of the bonds, so a formally empty shell has one too.", "What a shell has below the lowest energy that is counted, as in the 2s bands of N, O and F, is left out, so its count can be short.", "Energies are from the valence-band top, and states are counted down to −12 eV, or −17 for Bi 6s. A shell may have gaps between its marks, so its centre is a mean and needn't be a level. Weight in a distant band can pull a mark far out, and the centre too.", "The shares of the highest filled and the lowest empty state are means over any states that are degenerate with them. Those within 0.3 eV can differ, since a flatter band nearby can outweigh that state.", "The rest of the states lies in shells that aren't named, such as most elements' outer s, or in no orbital, as between the atoms. Most metals' empty p shells aren't projected on, so their neighbours' counts and shares take in part of that weight.", "These states are calculated without spin–orbit coupling, which would split Bi 6p.", "The remaining notes are on the crystal's structure and ground state.", "With spin–orbit coupling a gap in r²SCAN is usually too narrow, so it needn't be nearer the real one than the gap without.", "r²SCAN can choose the wrong magnetic order, or give one to a crystal that really has none."], "caution": "The crystal's structure or ground state is in some doubt; see the notes after the results.", "structure": {"cell": {"a": 5.253, "c": 10.773}, "sites": [["Ag", "2a", 0, 0, 0], ["Bi", "2a", 0, 0, 0.332], ["Pd", "2a", 0, 0, 0.666], ["F", "4c", 0.1822, 0.1822, 0.5055], ["F", "4c", 0.1962, 0.1962, 0.817], ["F", "4c", 0.207, 0.207, 0.1793]], "relaxed_in": "r²SCAN", "starting_structure": "a calculated one from the Alexandria database"}, "values": {"filled_shells": {"Ag 4d": {"electrons_per_atom": 9.9, "centre_eV": -0.92, "lower_mark_eV": -2.5, "upper_mark_eV": -0.2}, "Bi 6s": {"electrons_per_atom": 1.9, "centre_eV": -8.69, "lower_mark_eV": -10.4, "upper_mark_eV": -2.0}, "Bi 6p": {"electrons_per_atom": 0.9, "centre_eV": -5.51, "lower_mark_eV": -6.3, "upper_mark_eV": -2.6}, "Pd 4d": {"electrons_per_atom": 8.3, "centre_eV": -2.13, "lower_mark_eV": -5.4, "upper_mark_eV": -0.9}, "F 2p": {"electrons_per_atom": 5.7, "centre_eV": -4.36, "lower_mark_eV": -5.8, "upper_mark_eV": -2.4}}, "shares_within_0.3_eV_of_the_valence_band_top_percent": {"Ag 4d": 70, "F 2p": 20, "Pd 4d": 7, "Bi 6s": 1, "Bi 6p": 1, "the rest": 2}, "shares_within_0.3_eV_of_the_conduction_band_bottom_percent": {"Pd 4d": 73, "F 2p": 17, "Bi 6p": 4, "Ag 4d": 1, "the rest": 5}, "shares_of_the_highest_filled_state_percent": {"Ag 4d": 60, "F 2p": 26, "Pd 4d": 9, "Bi 6s": 4, "the rest": 1}, "shares_of_the_lowest_empty_state_percent": {"Pd 4d": 73, "F 2p": 15, "Bi 6p": 5, "Ag 4d": 1, "the rest": 6}}, "ground_state": {"method": "r²SCAN", "program": "our DFT code", "energy_above_hull_meV_per_atom": 78, "magnetic_order": "antiferromagnetic"}, "notes_on_the_results": {"notes": ["The remaining notes are on the crystal's structure and ground state.", "The ground state's band edges weren't searched for again with spin–orbit coupling, so its gap with that may be too wide.", "Without a U, the gap in r²SCAN of a compound with moments on an open d shell can be several times too narrow."]}, "run_times": {"this_property": ["Our DFT code, r²SCAN single point with density of states (36 atoms, 4×4×4 k-mesh, 8×8×8 k-mesh for the density of states, spin-polarised): 1.9 min on 16 vCPUs (AMD EPYC)."]}}